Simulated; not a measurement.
{"formula": "SrCuInS3", "space_group": "P2_1/m", "property": "point defect", "of": {"defect": "S vacancy", "site": ["S", "2e", 0.7754, 0.25, 0.4702]}, "method": {"name": "DD-RSH-CAM supercell at one k-point, with the atoms held where r²SCAN left them after a search in PBEsol, and corrected for its size", "program": "VASP 6.6.1, with our DFT code for the band gap and the permittivities, and pydefect 0.10.1 for the correction", "known_error": "Seven anion vacancies' levels were 0.2 eV from measured ones on average."}, "notes": ["The remaining notes are on the crystal's structure and ground state.", "r²SCAN puts Cu's and Ag's filled d levels too high, so such a compound's gap is typically 0.6 to 1.1 eV too narrow, and can close."], "caution": "Some of these results are doubtful; see the notes after them.", "values": {"host_band_gap_eV": 2.33, "stable_charges": [2, 0], "transition_levels": [{"charges": "+2/0", "above_valence_band_eV": 1.1, "below_conduction_band_eV": 1.23}]}, "structure": {"cell": {"a": 8.117, "b": 3.914, "c": 8.478, "beta": 104.28}, "sites": [["Sr", "2e", 0.1881, 0.25, 0.2435], ["Cu", "2e", 0.0696, 0.25, 0.5795], ["In", "2e", 0.667, 0.25, 0.1561], ["S", "2e", 0.1117, 0.25, 0.8631], ["S", "2e", 0.56, 0.25, 0.8422], ["S", "2e", 0.7754, 0.25, 0.4702]], "relaxed_in": "r²SCAN", "starting_structure": "a calculated one from the Open Quantum Materials Database"}, "ground_state": {"method": "r²SCAN", "program": "our DFT code", "energy_above_hull_meV_per_atom": 48, "magnetic_order": "none"}, "notes_on_the_results": {"notes": ["Charges from +2 to −2 were calculated, in a supercell of 48 atoms whose images lie 10.2 Å apart. There, at one mean-value k-point, away from Γ, VASP relaxed 13 defect structures with PBEsol, and then, with r²SCAN, the best at each charge that the defect held. A relaxation stops, often at its first step in the second functional, once it is predicted to gain under 4 meV more in the first or 8 meV in the second, and that gain is counted. One that runs out of steps may have up to 50 meV left. The size correction (after Kumagai and Oba) uses a static permittivity of 12 to 21 by axis. Of three sites it is on the one that is lowest at a charge of +2, by 0.08 and 0.11 eV in PBEsol. Its other charges were started only there, and on another site its levels may differ.", "VASP then ran DD-RSH-CAM on five of the defect's structures and on the perfect cell, with the atoms held. Those are the states that were stable in r²SCAN or might become so, and the hybrid hasn't tested any other charge. The valence-band top is the perfect cell's highest level, moved by r²SCAN's step from its k-point to the true top, and the gap of 2.3 eV is DD-RSH-CAM's by our DFT code. DD-RSH-CAM's share of exact exchange falls from 100% at short range to 16% at long range, which is the inverse of the crystal's electronic permittivity, and is half way between at 0.4 Å. In our tests DD-RSH-CAM gives Cu₂O its measured gap, but makes those of CuCl, CuBr and CuI 0.5 to 0.8 eV too wide.", "As the Fermi level rises through the gap, the defect's charge goes from +2 to 0. (+2/0) lies 1.10 eV above the valence-band top and 1.23 eV below the conduction-band bottom. It takes more than one electron at once (negative U), and there the charge +1 lies 0.52 eV higher. No negative state was found to be stable in the gap (though the crossing (0/−1) lies only 0.06 eV inside the conduction band).", "Counting from the valence-band top, the study from r²SCAN's energies, in HSE06's gap of 1.7 eV, has (+2/0) at 0.54 eV. That puts (+2/0) 1.13 eV below HSE06's conduction-band bottom.", "At a charge of +2, its 3 nearest Cu (at first 2.34 to 2.42 Å away) move about 0.25 Å outwards, and its nearest In (at first 2.59 Å away) moves about 0.3 Å outwards. At a charge of 0, its 3 nearest Cu (at first 2.34 to 2.42 Å away) move about 0.1 Å inwards, and its nearest In (at first 2.59 Å away) moves about 0.65 Å inwards.", "Not every starting structure settled in the search for a distortion that traps an electron at a charge of +2, so a lower state at a charge of +1 may have been missed."]}, "run_times": {"this_property": ["Our DFT code, r²SCAN DFPT permittivity and Born charges with their ground state (12 atoms, 80 k-points, further k-points of its own for the field's response): 97 s on 16 vCPUs (Intel Xeon).", "Our DFT code, RPA@r²SCAN dielectric matrix at one q-point with its ground state (12 atoms, 2 k-points, 1,089 empty bands, 150 eV screening cutoff): 13 s on 16 vCPUs (AMD EPYC).", "Our DFT code, DD-RSH-CAM single point (12 atoms, 70 k-points): 91 s on 16 vCPUs (AMD EPYC).", "Our DFT code, DD-RSH-CAM's screened stand-in single point with band energies (12 atoms, 70 k-points, bands at 1 k-point): 80 s on 16 vCPUs (AMD EPYC).", "Our DFT code, r²SCAN single point (12 atoms, 36 k-points): 11 s on 4 vCPUs (Intel Xeon).", "Our DFT code, HSE06 single point with band energies (12 atoms, 70 k-points, bands at 1 k-point): 97 s on 16 vCPUs (AMD EPYC).", "Our DFT code, r²SCAN single point with band energies (12 atoms, 72 k-points, bands at 4 k-points): 20 s on 4 vCPUs (Intel Xeon).", "Our DFT code, r²SCAN DFPT Γ-point phonons, permittivity and Born charges with their ground state (12 atoms, 80 k-points, further k-points of its own for the field's response): 91 s on 16 vCPUs (Intel Xeon).", "pydefect, finite-size charge corrections, 22 runs: 2 to 4 s each on 4 vCPUs, summing to 58 s.", "Its runs, timed or not, include those on the perfect crystal, and the semilocal search for the defect's structures."]}}